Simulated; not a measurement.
{"formula": "CaFe4Ge6", "space_group": "I-42m", "property": "altermagnetism and spin splitting", "method": {"name": "r²SCAN", "program": "dft", "known_error": "Its classing of a given order agreed with a second analysis for all 137 antiferromagnets in our tests, so it is as sure as the calculated order and structure."}, "notes": ["The remaining notes are on the crystal's structure and ground state.", "r²SCAN puts the magnetic metals Cr, Fe and Co too low in energy beside many of their compounds, so one that has been made can seem unstable, most of all where that element is among its competing phases.", "r²SCAN can give a metal moments that are too large, or that the real one lacks, and can choose the wrong order."], "caution": "The crystal's structure or ground state is in some doubt; see the notes after the results.", "structure": {"cell": {"a": 6.289, "c": 8.77}, "sites": [["Ca", "2a", 0, 0, 0], ["Fe", "8i", 0.1581, 0.1581, 0.4156], ["Ge", "4c", 0, 0.5, 0], ["Ge", "8i", 0.1866, 0.1866, 0.703]], "relaxed_in": "r²SCAN", "starting_structure": "a calculated one from the Open Quantum Materials Database"}, "values": {"is_altermagnet": false, "largest_spin_moment_within_a_sphere_μB": 1.78, "best_other_order_less_best_altermagnet_meV_per_magnetic_atom": -40}, "ground_state": {"method": "r²SCAN", "program": "dft", "energy_above_hull_meV_per_atom": 132, "magnetic_order": "antiferromagnetic"}, "notes_on_the_results": {"notes": ["In the calculated order, spins are parallel out to 2.81 Å, and opposed in half of the Fe–Fe pairs at 4.43 Å and in all at 4.55 Å. The real crystal's pattern can be another.", "It isn't an altermagnet, since a translation takes one spin's atoms to the other's, which makes the two spins' bands the same at every k-point. Of the orders that were searched, the best altermagnet lies 40 meV per Fe higher. That compares the best order of each sort on the structure and k-points of the search's rougher runs, and so leaves out what each gains by relaxing.", "The remaining notes are on the crystal's structure and ground state.", "In its magnetic order, a distortion shifts atoms by up to 0.05 Å, which is averaged out in the structure that is given."]}}